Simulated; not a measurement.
{"formula": "Ba2MgRuO6", "space_group": "Fm-3m", "property": "magnetocrystalline anisotropy and orbital moments", "method": {"name": "r²SCAN with spin–orbit coupling, by second variation with a local stand-in for r²SCAN's exchange–correlation kernel in the spins' response", "program": "dft", "known_error": "On 20 ferromagnetic metals in our tests, given their measured structures and orders, it had the measured easy direction for 15 and the anisotropy constant within a factor of two for 10, but another order can reverse its sign."}, "notes": ["These values belong to the calculated collinear order, which may well not be the real one, and another order would have others.", "The finest k-mesh has 343 points, with 81 empty bands and a smearing of 0.1 eV.", "By its cubic symmetry the crystal has no anisotropy of second order.", "The remaining notes are on the crystal's structure and ground state.", "Without a U, r²SCAN can turn an insulating oxide or halide with moments into a metal.", "r²SCAN can give a metal moments that are too large, or that the real one lacks, and can choose the wrong order."], "caution": "The crystal's structure or ground state is in some doubt; see the notes after the results.", "structure": {"cell": {"a": 8.055}, "sites": [["Ba", "8c", 0.25, 0.25, 0.25], ["Mg", "4a", 0, 0, 0], ["Ru", "4b", 0.5, 0.5, 0.5], ["O", "24e", 0.2607, 0, 0]], "relaxed_in": "r²SCAN", "starting_structure": "a calculated one from the Alexandria database"}, "values": {"anisotropy_constant_MJ_per_m3": null}, "ground_state": {"method": "r²SCAN", "program": "dft", "energy_above_hull_meV_per_atom": 0, "magnetic_order": "ferromagnetic"}, "notes_on_the_results": {"notes": ["None of the figures below is given as a value, since it is an oxide or a halide that comes out as a metal, which is often false and then spoils the anisotropy.", "Spin–orbit coupling is added to the collinear state by second variation. In r²SCAN the spin moments within atomic spheres are Ru 1.06, O 0.08 μB. The net spin moment gives μ₀M = 0.18 T.", "Orbital moments within atomic spheres, in second variation, with the spins along a, and positive where parallel to the atom's spin: Ru −0.051 μB.", "The remaining notes are on the crystal's structure and ground state.", "The Ru ions lie on a symmetry axis and, by a rough count from the net moment, may have their d level partly filled. Uniform strains that split it led to no clearly lower state, but no run started from a Jahn–Teller distortion that alternates from ion to ion. So r²SCAN could have missed a gap that needs such a distortion, or an order of the orbitals or charges.", "The ground state leaves out spin–orbit coupling, which is strong on Ru, and can change or remove the moments, and with them the order and any gap."]}, "run_times": {"this_property": ["r²SCAN single point with force-theorem magnetic anisotropy (10 atoms, 7×7×7 k-mesh, spin-polarised): 29 s on 4 vCPUs (AMD EPYC)."]}}